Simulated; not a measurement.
{"formula": "HfPdAl", "space_group": "Pnma", "property": "relaxed structure and formation energy", "method": {"name": "r²SCAN", "program": "dft", "known_error": "On alloys and other crystals with few anions or none in our tests, it missed measured formation enthalpies by 0.05 eV per atom and volumes by 1.5% on average. Its competing phases and elements may have used any of our builds. Put on one zero, their energies agreed within 0.13 meV per atom in nine of ten, but about one magnetic run in fifty ended in another state."}, "notes": ["A learned potential took the relaxation's first steps, and DFT finished it. No distortion of lower symmetry was looked for, except any that an order of spins or orbitals brings, so the crystal may be unstable against one.", "The values with spin–orbit coupling rest on a further run, with no atom moved. All the others leave it out.", "The hull is built from a list of measured and predicted phases of these elements, in the same method. Most of those were relaxed by a learned potential and then loosely by DFT, which in a few left the potential's cell as it was.", "In our tests the cohesive energies of 22 transition metals missed by 0.4 eV per atom on average, and a compound carries its elements' errors in proportion.", "The states at the Fermi level are averaged over about 0.1 eV.", "The formation energy is relative to hcp Hf, fcc Pd (ferromagnetic in r²SCAN, unlike the real metal; the moments lower that metal by about 10 meV per Pd atom) and fcc Al."], "structure": {"cell": {"a": 6.659, "b": 4.2, "c": 7.439}, "sites": [["Hf", "4c", 0.0124, 0.25, 0.186], ["Pd", "4c", 0.2676, 0.25, 0.898], ["Al", "4c", 0.1562, 0.25, 0.5714]], "relaxed_in": "r²SCAN", "before_relaxation": {"source": "a calculated one from the Open Quantum Materials Database", "space_group": "Pnma", "cell": {"a": 6.68, "b": 4.183, "c": 7.498}, "sites": [["Hf", "4c", 0.014, 0.25, 0.1839], ["Pd", "4c", 0.2664, 0.25, 0.8952], ["Al", "4c", 0.1543, 0.25, 0.5712]]}}, "values": {"formation_energy_eV_per_atom": -0.719, "energy_above_hull_meV_per_atom": 50, "cohesive_energy_eV_per_atom": 5.4, "band_gap_eV": 0.0, "states_at_fermi_level_per_eV_per_atom": 0.56, "unenhanced_sommerfeld_coefficient_mJ_per_K2_per_mol_of_atoms": 1.33, "density_g_per_cm3": 9.96, "volume_Å3_per_atom": 17.34, "magnetic_order": "none", "formation_energy_with_spin_orbit_eV_per_atom": -0.72, "band_gap_with_spin_orbit_eV": 0.0, "states_at_fermi_level_with_spin_orbit_per_eV_per_atom": 0.56, "dimensions_of_bonding": 3, "is_polar": false, "nearest_neighbours_Å": {"Pd–Al": 2.52, "Hf–Pd": 2.73}, "neighbours": {"Hf": "5 Pd (1 at 2.73, 2 at 2.88 and 2 at 3.01 Å), 6 Al at 2.99 to 3.16 Å and 4 Hf (2 at 3.46 and 2 at 3.48 Å)", "Pd": "4 Al (2 at 2.52, 1 at 2.54 and 1 at 2.60 Å) and 5 Hf (1 at 2.73, 2 at 2.88 and 2 at 3.01 Å)", "Al": "4 Pd (2 at 2.52, 1 at 2.54 and 1 at 2.60 Å), 6 Hf at 2.99 to 3.16 Å and 2 Al at 3.14 Å"}, "shortest_distances_of_other_pairs_Å": {"Pd–Pd": 3.99}, "lowest_mixture_of_other_formulas": [{"formula": "Hf3Pd3Al2", "space_group": "P6_3/mcm", "share_of_atoms": 0.667, "formation_energy_eV_per_atom": -0.743, "structure_is_from": "Alexandria"}, {"formula": "Hf2PdAl3", "space_group": "P6_3/mmc", "share_of_atoms": 0.25, "formation_energy_eV_per_atom": -0.683, "structure_is_from": "the Materials Project"}, {"formula": "PdAl", "space_group": "P2_13", "share_of_atoms": 0.083, "formation_energy_eV_per_atom": -0.926, "structure_is_from": "the Materials Project"}], "energy_above_that_mixture_meV_per_atom": 24}, "notes_on_the_results": {"notes": ["The crystal lies 50 meV per atom above another structure of this formula, one built by analogy with a form of HfPtAl, in space group P-62c. That structure has a formation energy of −0.770 eV per atom and 17.3 Å³ per atom, and is listed with 18 atoms in its primitive cell. On its own mesh of k-points, that structure's gap is zero in r²SCAN.", "No lower state came from starting with parallel or opposed spins."]}, "run_times": {"relaxation_and_ground_state": ["The learned potential PET-MAD, first guess at the structure, which DFT may not use (12 atoms): 11 s on 4 vCPUs (Intel Xeon).", "r²SCAN single point, 9 runs (12 atoms): from 16 s (168 k-points, light settings) to 72 s (168 k-points, spin-polarised, light settings) on 4 vCPUs (Intel Xeon), summing to 6.1 min.", "r²SCAN single point, 4 runs: from 12 s (12 atoms, 168 k-points, spin-polarised, light settings) to 40 s (24 atoms, 96 k-points, spin-polarised, light settings) on 16 vCPUs (Intel Xeon), summing to 99 s.", "r²SCAN relaxation (12 atoms, 200 k-points, 6 steps): 18 s on 16 vCPUs (Intel Xeon).", "r²SCAN single point with band energies (12 atoms, 224 k-points, bands at 198 k-points): 26 s on 16 vCPUs (Intel Xeon).", "r²SCAN single point with density of states (12 atoms, 108 k-points, 864-point k-mesh for the density of states): 13 s on 16 vCPUs (Intel Xeon).", "r²SCAN+SOC single point with density of states (12 atoms, 108 k-points, 864-point k-mesh for the density of states): 52 s on 16 vCPUs (Intel Xeon).", "Together these used 81 vCPU-minutes."]}}